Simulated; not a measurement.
{"formula": "BaAu2SnS4", "space_group": "C222_1", "property": "lattice thermal conductivity", "of": {"temperature_K": 600}, "method": {"name": "the phonons' Boltzmann equation with three-phonon, four-phonon and isotope scattering, and wave-like tunnelling between branches, on forces from r²SCAN+rVV10", "program": "The DFT code, phono3py 4.13 and FourPhonon 1.3, with our own scripts for the force constants", "known_error": "In our test of r²SCAN near 300 K on 7 crystals with such strongly damped phonons, it was typically a factor of 1.4 from the measured value, and mostly too low."}, "notes": ["The crystal is taken as perfectly ordered, and any mixing of its elements on one kind of site, as in a solid solution, would usually lower the conductivity, and greatly if their masses differ widely.", "The conductivity is a mean over directions, for the perfect lattice as it is at 0 K, whether or not that survives to this temperature.", "The force constants were fitted to the forces in 86 randomly displaced supercells, with Born charges found by perturbation theory with r²SCAN.", "The strongest bonds set the cubic forces' share, which says little of a loosely held atom.", "The carriers' medians are weighted by the heat that each mode carries, and that of the free path needn't be the product of the other two. These medians follow whichever modes still carry the heat, so more scattering can raise them.", "The carriers' speed along a direction is only its part that way, and the figures that name no direction are of the mean.", "Branches are counted from the lowest at each wavevector.", "The phonons' mesh has 450 wavevectors, and a listed mode's share of the heat is that of all its equivalent wavevectors together. The modes nearest Γ also stand for the longer waves that the mesh misses, so their shares, and those of the lowest frequencies, depend on the mesh. The four-phonon rates are sampled at random, so the lifetime and share of a mode that is scattered mostly that way can be far off.", "Tunnelling between branches is in the conductivity, and is left out of the shares of the heat and of the medians.", "Wavevectors q are in the reciprocal axes of the conventional cell.", "The values leave out spin–orbit coupling."], "caution": "Some of these results are doubtful; see the notes after them.", "values": {"conductivity_W_per_m_K": 0.64, "conductivity_by_axis_W_per_m_K": {"a": 1.0, "b": 0.45, "c": 0.48}, "isotopically_pure_conductivity_W_per_m_K": 0.65, "conductivity_in_100_nm_grains_W_per_m_K": 0.54, "conductivity_by_axis_within_one_100_nm_grain_W_per_m_K": {"a": 0.85, "b": 0.36, "c": 0.41}, "frequency_below_which_heat_is_carried_in_100_nm_grains_cm-1": {"50%": 30, "90%": 68}, "percent_of_heat_by_the_lowest_three_branches_in_100_nm_grains": 60, "lattice_thermal_diffusivity_mm2_per_s": 0.4, "isochoric_heat_capacity_MJ_per_m3_K": 1.61, "heat_carriers": {"median_free_path_nm": 13, "median_speed_km_per_s": 1.4, "median_lifetime_ps": 7.5, "percent_of_heat_capacity_that_carries_half_the_heat": 0.6}, "heat_carriers_along_the_best_direction": {"median_speed_km_per_s": 1.2, "median_lifetime_ps": 6.6, "percent_of_heat_capacity_that_carries_half_the_heat": 0.47}, "heat_carriers_along_the_worst_direction": {"median_speed_km_per_s": 0.99, "median_lifetime_ps": 12, "percent_of_heat_capacity_that_carries_half_the_heat": 0.19}, "frequency_below_which_heat_is_carried_cm-1": {"50%": 26, "90%": 63}, "percent_of_heat_by_frequency_cm-1": {"0 to 10": 8, "10 to 20": 25, "20 to 30": 26, "30 to 40": 15, "40 to 50": 9, "50 to 60": 5, "60 to 70": 5, "70 to 80": 2, "80 to 90": 1, "over 90": 5}, "percent_of_heat_by_branch": {"1": 20, "2": 23, "3": 24, "4": 7, "5": 6, "6": 3, "7 to 48": 18}, "modes_that_carry_the_most_heat": [{"branch": 3, "at": "q = (1/9, 0, 0)", "equivalent_wavevectors": 2, "frequency_cm-1": 21, "speed_km_per_s": 3.6, "lifetime_ps": 29, "percent_of_heat": 5.8}, {"branch": 3, "at": "q = (1/9, 1/5, 0)", "equivalent_wavevectors": 4, "frequency_cm-1": 26, "speed_km_per_s": 3.1, "lifetime_ps": 13, "percent_of_heat": 3.5}, {"branch": 3, "at": "q = (0, 1/5, 0)", "equivalent_wavevectors": 2, "frequency_cm-1": 16, "speed_km_per_s": 2.5, "lifetime_ps": 27, "percent_of_heat": 2.8}, {"branch": 2, "at": "q = (0, 1/5, 0)", "equivalent_wavevectors": 2, "frequency_cm-1": 10, "speed_km_per_s": 1.6, "lifetime_ps": 64, "percent_of_heat": 2.7}, {"branch": 3, "at": "q = (1/9, 0, 1/5)", "equivalent_wavevectors": 4, "frequency_cm-1": 27, "speed_km_per_s": 3.1, "lifetime_ps": 7.7, "percent_of_heat": 2.1}, {"branch": 1, "at": "q = (1/9, 1/5, 0)", "equivalent_wavevectors": 4, "frequency_cm-1": 12, "speed_km_per_s": 1.5, "lifetime_ps": 31, "percent_of_heat": 1.9}, {"branch": 2, "at": "q = (1/9, 0, 1/5)", "equivalent_wavevectors": 4, "frequency_cm-1": 13, "speed_km_per_s": 1.6, "lifetime_ps": 28, "percent_of_heat": 1.9}, {"branch": 1, "at": "q = (1/9, 0, 0)", "equivalent_wavevectors": 2, "frequency_cm-1": 9, "speed_km_per_s": 1.7, "lifetime_ps": 45, "percent_of_heat": 1.9}], "heat_capacity_weighted_anharmonic_linewidth_percent_of_frequency": 5.7, "that_linewidth_without_four_phonon_scattering_percent": 3.6, "cubic_forces_at_classical_thermal_displacements_percent_of_harmonic": 28, "four_phonon_percent_of_heat_carrying_phonons_scattering": 20, "tunnelling_percent_of_conductivity": 21}, "structure": {"cell": {"a": 6.709, "b": 10.991, "c": 10.955}, "sites": [["Ba", "4b", 0, 0.2201, 0.25], ["Au", "8c", 0.003, 0.0932, 0.5971], ["Sn", "4a", 0.499, 0, 0], ["S", "8c", 0.2152, 0.3222, 0.0055], ["S", "8c", 0.2137, 0.4885, 0.3202]], "relaxed_in": "r²SCAN+rVV10", "starting_structure": "a calculated one from the Open Quantum Materials Database"}, "ground_state": {"method": "r²SCAN+rVV10", "program": "dft", "energy_above_hull_meV_per_atom": 0, "magnetic_order": "none"}, "notes_on_the_results": {"notes": ["The conductivity would be 23% higher without four-phonon scattering, and unchanged in the relaxation-time approximation.", "Our own correction for the longest sound waves, which phono3py's mesh samples poorly, gives 12% of the conductivity.", "The grains' walls are taken to scatter every phonon. The conductivity in grains includes 0.14 W/(m K) of tunnelling, which was calculated again with the walls' scattering added to the modes' widths. The values by axis within one grain include tunnelling.", "Tunnelling isn't calculated again for the mean values without four-phonon scattering and with one isotope of each element, but is held at 0.14 W/(m K).", "By the fitted force constants, the lowest optical mode at Γ is 31 cm⁻¹, moving the atoms mostly along b, with 73% of its kinetic energy on Au and 14% on S; and the lowest mode of the waves that double the cell, at q = (0, 0, 1/2), is 21 cm⁻¹, moving the atoms mostly along b, with 58% of its kinetic energy on Au, 15% on S, 14% on Ba and 13% on Sn. Under 40 cm⁻¹ the fit can be off by tens of cm⁻¹, and can hide a weak instability. A mode can be low because its atoms are heavy, so these shares needn't show which atom is held most loosely.", "At 600 K its phonons are strongly damped. Heat then also shifts their frequencies, which is left out, and can change the value by a third or more.", "A separate calculation of its harmonic spectrum, by frozen waves, found no imaginary mode at its own wavevectors.", "The remaining notes are on the crystal's structure and ground state.", "At its size, the gap in r²SCAN+rVV10 is typically 20 to 40% too narrow, by our tests, and can be under half the real one."]}, "run_times": {"this_property": ["Drawing of randomly displaced supercells: 1 s on 4 vCPUs (Intel Xeon).", "r²SCAN+rVV10 single point, 90 runs: from 11 s (48 atoms, 6 k-points) to 38 s (48 atoms, 24 k-points) on 16 vCPUs (AMD EPYC), summing to 30 min.", "r²SCAN DFPT permittivity and Born charges with their ground state (16 atoms, 75 k-points, further k-points of its own for the field's response): 72 s on 16 vCPUs (AMD EPYC).", "phono3py and FourPhonon, phonon Boltzmann transport with three-phonon scattering and randomly sampled four-phonon processes, after a fit of force constants to given forces (16 atoms, 450 three-phonon q-points): 3.4 min on 16 vCPUs (Intel Xeon).", "Together these used 9.3 vCPU-hours."]}}